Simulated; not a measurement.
{"film": "Mo", "face": "Mo(321)", "precursor": "MoH2Cp2", "co_reactants": ["O3"], "abbreviations": {"CpH": "cyclopentadiene, C5H6", "Cp": "cyclopentadienyl, C5H5"}, "about": "A calculated cycle of thermal atomic layer deposition (ALD), in growth on one face of the film itself, so it says nothing of nucleation on another material. Its values are calculated, and use a measurement only where they say so. The precursor and the process may never have been tried, and volatility wasn't calculated. * marks an adsorbed species, (g) a gas and (s) a solid. Formulas show which atoms are joined, and no multiple bonds.", "caveat": "In rev-vdW-DF2's tests of this slab with Cl, CO and an adatom, a finer k-mesh than the energies' moved an energy of adsorption by up to 0.02 eV (0.9%), a wider cell (where the site was the same) by 0.010 eV (0.5%), and more held layers by 0.007 eV (0.4%), where the percentages are of those energies' mean size.", "series": ["Thermal ALD on Mo(321) with O3, in which the metal's precursor changes", "Thermal ALD on Mo(321) from MoH2Cp2, in which the co-reactant changes", "Thermal ALD from MoH2Cp2 and O3, in which the film or its face changes"], "conditions": "MoH2Cp2 at 10 Pa for 2 s, then O3 at 100 Pa for 10 s, each followed by 5 s in vacuum.", "method": {"slab": "The slab was cut from the crystal at rev-vdW-DF2's lattice (a = 3.149 Å), and is 8.2 Å thick, with its lowest 45% of atoms held. It has narrow (110) terraces, between close-packed steps.", "dft": "Plane-wave PAW DFT in our DFT code. Each adsorbed fragment and each step was calculated alone on a slab about 11 to 14 Å wide. Learned potentials proposed poses and paths, and rev-vdW-DF2 gave the structures and the adsorbates' harmonic vibrations. r²SCAN+rVV10, optB88-vdW and RPBE are single points on those. optB88-vdW is close kin to rev-vdW-DF2, so their agreement shows little. RPBE has no dispersion, and can leave a molecule unbound on those structures, which acts as a false barrier to its landing, so its kinetics means little for bulky precursors.", "network": "The steps were listed by rule: the loss of each ligand, the scissions of small fragments, chosen transfers of H and of ligands, and the ways to volatile products. A step outside that list may be faster. A metal complex or silane that any of our cycles doses is taken only in the pose in which it lands, even where a step makes it on the face. Some have a form that is lower by 0.2 to about 2 eV, so such a step can be far too slow. A larger ligand breaks down only by the one or two routes that a rough search with the learned potential PET-MAD found easiest, and takes H in one order. That choice matters: for one Ru precursor, adding other cycles' carbon fragments cut the growth 7 to 600 times, and the precursor's own deposition thousands of times.", "rates": "Harmonic transition-state theory, on the adsorbates' own modes less a saddle's lowest, with those under 50 cm⁻¹ raised to that, and ideal gases with their full entropy. There's no tunnelling, and equivalent paths count once. Diffusion and a molecule's landing in its adsorbed state are assumed to have no barrier. An atom joins or leaves a solid, with no barrier, as a bare adatom. On a flat face a lone one usually lies well above the solid, so the last ligand may leave more easily at a real step or island. A metal atom can also do so with one of the face's O, as at a kink, and in a further run with one halogen. Either can give etching, which may or may not be real. Where DFT's layers of a compound film's own elements, or of Al or Zn, gather into islands, atoms also pass straight between those and the solids, which can speed etching as well as growth, though a step's values are a lone adatom's. Other atoms first have to leave theirs.", "simulation": "Our own mean-field rate equations, with 15 sites a nm² and nothing fitted to measurements, ran from the clean face for up to 100 cycles. Residues can go on building up for thousands, so even a growth that isn't marked as still changing may later fall, or stop. By-products never return, one with a metal, Si or B but no C or H leaves no faster than its vapour pressure in that functional allows (where it isn't also a reactant, and the calculated solids and 100 Pa of O2 can make it up; RPBE's is often many powers of ten above the others', and can give false etching), and the face keeps its structure. In a cycle, residues stay on top and block the face, and a solid that their chemical potentials favour is only noted. The precursor was also run by itself, on the steps that all its cycles on this face share, and once more with its metal's carbides, nitrides, oxides and phosphides free to grow and one atomic layer of the film within reach. Any carbon of its own can also become graphite, with no barrier, in a third such run, and in no other. In those three its own O, and its N except on a nitride, are crowded as its other fragments are. No other solid has a surface of its own, so the model can miss the growth of an oxide that ends a real window. The cycles ended sooner only where they repeated exactly, or were very slow to integrate. Any others are marked as still changing if their deposit varied by over 5% plus 0.005 atoms a nm² in the last 30, unless they swing. A swing's mean can depend on the time steps. Bare foreign adatoms that are under 1e-20 a site name no solid, unless the face also holds islands of them, or bare carbon chains.", "crowding": "A fragment's binding weakens as in DFT's layers of it, or of one with the same two or more atoms other than H, and steeply beyond the densest, which a small cell can make too sharp for a large ligand. Any other, and NH3, is raised by the layer's spreading pressure times its van der Waals footprint, and if it's volatile by at most its binding. Any attraction in DFT's layers is left out, unless single atoms gather into islands. A gas with a calculated vapour pressure counts as volatile above 1e-4 Pa, a sharp switch that can itself start or stop the growth. Only this cycle's own layers lend their curves, so another cycle on this face may crowd the same fragment differently. A molecule that may lie on top of the layer takes almost no room, so one that evaporates slowly can pile up past a layer. A metal complex's saddle is raised as its reactants are, and any other by the mean of its two sides. There are no hydrogen bonds between unlike species, so NH3 and H2O are hindered too much. In 5678 of our rev-vdW-DF2 calculations of a fragment or a saddle in a layer of another, made after this rule was chosen, the mean rise was 0.52 eV, and 0.80 eV by this rule, whose mean error was 0.50 eV (77% of the rises' mean size). 40% of those layers were of O, CO, Cl or F, and 75% on pure metals. A full layer can jam, since a step's products need their whole size in it, which can give a false lack of growth. Growth can be very sensitive to those sizes: making one residue 7% smaller cut one cycle's a hundredfold, and giving fragments that differ only in H their own sizes, in place of one, moved some onsets by over 200 K, in several functionals alike. The model also assumes that H crowds only H, that bare metal atoms crowd only each other, that a co-reactant's own O, N, halogen, Si, B, Al or Zn species crowd only each other (but for O beside a halide or oxide precursor), and that all the rest crowd each other. In DFT's layers those groups do crowd each other. The assumption stands in for a real layer's defects and for reactions on top of it, so the groups' amounts can add up to more than a real face holds. One further run has a single group. Where a layer was calculated in two cells, and its lone fragment binds more strongly in the wider one than in the narrower, that gain is left out, as is any smaller repulsion."}, "checks_against_measurements": ["This model missed our pass mark against published processes (70% of each outcome right, and temperatures within 50 K, better than guessing their median and 75% in order). So did an earlier version, whose cases guided its changes. It ran at its own doses, on flat faces, and is fitted to no case, but wasn't built blind to any. Growth counted, self-limited or not, at any temperature that the paper tried, unless one foreign solid stayed favoured. The figures are rev-vdW-DF2's. Its new cases are too few for a pass. Of 6 processes that grew the metal, it grew it in 3, but all of those are just old cases with one more dose. In 6 that grew an oxide or a nitride, it grew no metal, but nothing else either. For 7 precursors, its temperatures of decomposition were a mean 219 K from the published ones (42% of the absolute temperature; +162 K with its sign), or 120 K (23%; +40 K) if their carbon can become graphite, against 85 K for guessing their median. Many of the published ones are only upper bounds, and one is disputed. On the old cases, which are no test of the changes, it grew the metal in 19 of the 24 that did (RPBE in 4, and rev-vdW-DF2 in 2 if every adsorbate crowds every other), and wrongly in 3 of the 11 that didn't. It was off by 78 K (16%; +58 K) in 18 lowest reported temperatures of growth, against 47 K for guessing, and by 267 K (50%; +255 K) in 8 of decomposition, or 126 K (24%; +37 K) with graphite, against 86 K. Temperatures outside 50 to 650 °C count as those ends, and without graphite 9 of the 15 precursors didn't decompose below 650 °C. Most of the processes that grew the metal burn the ligands of Ru, Rh or Ir, and none confirms the model's growth from a chloride, or of a silicide or an aluminide.", "The model also missed our pass mark on published processes for Co, Cu, Ni, Pt, W and four nitrides, with no silicide or aluminide among them. They were listed beforehand, but the model was then changed after runs on closely related cycles, and a few weren't calculated. In rev-vdW-DF2 it grew the metal in 13 of 15 that did (7 if every adsorbate crowds every other, and 4 in RPBE), though two of those were only a Cu precursor's own decomposition. The count stayed at 13 until more of nitrogen's steps were added, which made it 14, but that came after these results had been seen, so the gain is no test. It grew the metal in just 2 of 12 more that had been set aside as poorer tests. It grew a conducting nitride in 2 of 10 that did, and only from 450 °C. Of 28 that gave an oxide, another nitride or nothing, it wrongly grew the conductor in 11 (4 with that crowding), and nothing in 14. With O₂ or O₃ as the only co-reactant, all 12 processes of Co, Cu, Ni and W really gave oxides, but it gave the metal in 7. It was off by a mean 122 K (23% of the absolute temperature; +89 K with its sign) in 11 lowest reported temperatures of growth, most of all on the nitrides, against 79 K for guessing their median. In 11 temperatures of decomposition, many only bounds and none on Cu or Ni, it was off by 264 K (51%; +264 K), or 135 K (26%; +84 K) with graphite, against 66 K. Those figures count as 650 °C the 2 that didn't grow below that, and the 7 that didn't decompose (1 with graphite).", "Against the tabulated enthalpies of 26 whole reactions of 12 precursors (halides, carbonyls and RuO₄), for each molecule of precursor, the mean absolute error was 1.57 eV (47% of the mean size) in rev-vdW-DF2, 1.59 (47%) in r²SCAN+rVV10, 1.94 (57%) in optB88-vdW and 1.76 (52%) in RPBE. Every one was too far uphill in every method, so the methods' spread doesn't show this error. VASP repeated three of them in all but RPBE, and was a further 0.05 to 0.36 eV uphill (2% to 13% of the error). In rev-vdW-DF2, 93 differences between them of over 0.3 eV (5.1 on average) were 15% off, and 95% had the right sign. So rev-vdW-DF2 missed our pass mark (0.5 eV and 15%). For 3 that burn two precursors' ligands, the mean absolute error was 5.53 eV (8.9% of the mean size) in rev-vdW-DF2, 4.46 (7.1%) in r²SCAN+rVV10, 5.67 (9.1%) in optB88-vdW and 4.88 (7.8%) in RPBE. So rev-vdW-DF2 missed our pass mark (the same).", "Against 15 barriers of small molecules on Ru, Rh, Ir and NiAl, derived from measurements (three are those of functionals that match molecular beams, one of them RPBE), the mean absolute error was 0.41 eV (46% of the mean size) in rev-vdW-DF2, 0.50 (55%) in r²SCAN+rVV10, 0.35 (39%) in optB88-vdW and 0.16 (18%) in RPBE. On average rev-vdW-DF2 put the 7 from the gas 0.56 eV (77%) too low, the 5 splittings on the surface 0.29 eV (31%) too low and the 3 recombinations 0.28 eV (22%) too high. In rev-vdW-DF2, 29 differences between them of over 0.2 eV (0.87 on average) were 58% off, and 86% had the right sign. So rev-vdW-DF2 missed our pass mark (0.2 eV and 25%, with differences under 50% off and 85% right in sign). RPBE met it. Trends between faces are barely tested. No measured case had a halogen, a precursor or a large ligand, or was on Mo or a silicide.", "Against 9 binding energies of H, O and small molecules on Ru, Rh and Ir, derived from measurements, the mean absolute error was 0.33 eV (29% of the mean size) in rev-vdW-DF2, 0.49 (43%) in r²SCAN+rVV10, 0.33 (29%) in optB88-vdW and 0.29 (25%) in RPBE. In rev-vdW-DF2, all of them were too strong. RPBE's error is mostly that of NH₃ and two alkanes, which it binds too weakly or not at all. In rev-vdW-DF2, 7 differences between them of over 0.2 eV (0.61 on average) were 25% off, and 100% had the right sign. So rev-vdW-DF2 missed our pass mark (0.2 eV and 25%, with differences under 50% off and 85% right in sign). Trends between faces are barely tested. No measured case had a halogen, a precursor or a large ligand, or was on Mo or a compound."], "this_network": {"fragments": 75, "steps": {"with a saddle": 128, "with no saddle on their lowest proposed path": 3, "with an estimated top": 6, "dropped, since a fragment of theirs falls apart by itself": 1, "left out for want of a value": 1}, "layers": 13, "left_out": ["MoH2Cp2* + H* → MoHCp2* + H2*"]}, "how_steps_are_given": "Each functional's list is the reaction energy and the barrier (electronic, in eV), and log10 of the rate constant per second at 200, 300 and 400 °C. All are for the bare face, and count from reactants that lie apart, so crowding changes them. A rate is the constant times each reactant's coverage, and a landing's is for one site at its dose's pressure. The bonds and the prefactor are rev-vdW-DF2's, and the prefactor goes with the electronic barrier at 300 °C. The lists of fastest steps rank only scissions, chosen transfers and desorption, and not additions or most other reverse steps, which may be faster.", "cycle": {"simulation": "rev-vdW-DF2's at 350 °C", "outcome": "self-limited growth", "its last cycle's balance for each Mo atom, to two figures, without traces but with side reactions, which an endless supply of gas can make huge": "MoH2Cp2(g) + 7.2e+06 O3(g) → Mo(s) + 0.088 CpH(g) + 5.8 CO2(g) + 3.8 CO(g) + 5.7 H2(g) + 1.1e+07 O2(g)", "doubt": "For its gases to leave at 350 °C, the model's crowding has to weaken their binding: O2's by at least 1.6 eV. On a real face they may stay, or react in another way.", "route": "One closed route along that cycle's net flows, for one unit of Mo. Others run beside it, so its net reaction needn't be the balance.", "net": {"reaction": "MoH2Cp2(g) + 20/3 O3(g) → Mo(s) + 10 CO2(g) + 6 H2(g)", "electronic energy, and free energy at 200, 300 and 400 °C with each gas at 1 bar, in eV": {"rev-vdW-DF2": [-49.22, -54.81, -55.86, -56.91], "r²SCAN+rVV10": [-51.64, -57.23, -58.28, -59.33], "optB88-vdW": [-49.85, -55.45, -56.49, -57.55], "RPBE": [-50.01, -55.61, -56.65, -57.71]}, "agreement": "The functionals agree on the sign at 300 °C, where they differ by up to 2.42 eV, or 4% of its mean size.", "by_other_methods": {"about": "Enthalpy at 298 K, partly from measurement. The gases and the solid's free atoms are in each method, in Gaussians, with rev-vdW-DF2's vibrations. The atoms condense by their elements' measured enthalpies of sublimation (CRC Handbook, 2000), and a compound forms from its elements in rev-vdW-DF2. It has no spin–orbit coupling, whose lowering of a heavy atom would put deposition further downhill. No rate or simulation uses it. Against the tabulated enthalpies of 12 reductions of gaseous halides and oxides by H₂, the mean absolute error was 0.46 eV (20% of the mean size) in ωB97M-V, 0.55 (23%) in ωB97M(2) and 0.35 (15%) in CCSD(T). So ωB97M-V missed our pass mark (0.5 eV and 15%). On the 26 reactions by which the slabs' methods were checked, the mean absolute error was 0.72 eV (21% of the mean size) in ωB97M-V, 0.85 (25%) in ωB97M(2) and 0.32 (9.4%) in CCSD(T). On the 3 that burn ligands, the mean absolute error was 1.68 eV (2.7% of the mean size) in ωB97M-V, 1.68 (2.7%) in ωB97M(2) and 0.32 (2.1%) in CCSD(T) (on the 1 that gave a value). No scored case had Rh or Ir.", "enthalpy_at_25_°C_eV": {"CCSD(T)": -53.7, "ωB97M-V": -55.42, "ωB97M(2)": -54.96}}}, "doses": [{"dose": "MoH2Cp2", "sum": "MoH2Cp2(g) → Mo(s) + 6 H2(g) + 5 C2*", "steps": [{"step": "MoH2Cp2(g) → MoH2Cp2*", "rev-vdW-DF2": [-4.55, 0.0, 3.7, 3.7, 3.7], "r²SCAN+rVV10": [-5.07, 0.0, 3.7, 3.7, 3.7], "optB88-vdW": [-4.32, 0.0, 3.7, 3.7, 3.7], "RPBE": [-2.2, 0.0, 3.7, 3.7, 3.7]}, {"step": "MoH2Cp2* → MoH2(Cp)* + (Cp)*", "rev-vdW-DF2": [-1.69, 0.01, 12.4, 12.5, 12.5], "r²SCAN+rVV10": [-1.85, 0.0, 12.5, 12.6, 12.6], "optB88-vdW": [-1.55, 0.0, 12.8, 12.8, 12.7], "RPBE": [-1.5, 0.0, 13.0, 13.0, 12.9], "bonds_at_the_saddle": "Mo–C 2.85 Å", "log10_prefactor": 12.6}, {"step": "MoH2(Cp)* → MoH(Cp)* + H*", "rev-vdW-DF2": [-0.13, 0.26, 10.7, 11.1, 11.5], "r²SCAN+rVV10": [-0.17, 0.28, 10.4, 10.9, 11.3], "optB88-vdW": [-0.17, 0.26, 10.6, 11.1, 11.4], "RPBE": [-0.21, 0.26, 10.6, 11.1, 11.4], "bonds_at_the_saddle": "Mo–H 3.14 Å", "log10_prefactor": 13.4}, {"step": "MoH(Cp)* → Mo(Cp)* + H*", "rev-vdW-DF2": [-0.07, 0.18, 12.0, 12.2, 12.4], "r²SCAN+rVV10": [-0.07, 0.18, 11.9, 12.2, 12.4], "optB88-vdW": [-0.09, 0.18, 12.0, 12.2, 12.4], "RPBE": [-0.11, 0.16, 12.2, 12.4, 12.6], "bonds_at_the_saddle": "Mo–H 2.37 Å", "log10_prefactor": 13.8}, {"step": "Mo(Cp)* → Mo(cyclo[CCHCHCHCH])* + H*", "rev-vdW-DF2": [-0.52, 0.48, 9.5, 10.2, 10.7], "r²SCAN+rVV10": [-0.58, 0.54, 8.8, 9.7, 10.2], "optB88-vdW": [-0.55, 0.51, 9.2, 9.9, 10.5], "RPBE": [-0.54, 0.54, 8.9, 9.7, 10.3], "bonds_at_the_saddle": "C–H 1.61 Å", "log10_prefactor": 14.4}, {"step": "Mo(cyclo[CCHCHCHCH])* → Mo* + cyclo[CCHCHCHCH]*", "rev-vdW-DF2": [0.09, 0.52, 6.5, 7.6, 8.4], "r²SCAN+rVV10": [0.08, 0.54, 6.3, 7.5, 8.3], "optB88-vdW": [-0.08, 0.36, 8.2, 9.0, 9.6], "RPBE": [-0.39, 0.11, 10.9, 11.3, 11.5], "bonds_at_the_saddle": "Mo–C 2.69 Å", "log10_prefactor": 12.2}, {"step": "(Cp)* → cyclo[CCHCHCHCH]* + H*", "rev-vdW-DF2": [-0.28, 0.66, 6.9, 8.0, 8.7], "r²SCAN+rVV10": [-0.35, 0.7, 6.6, 7.7, 8.4], "optB88-vdW": [-0.29, 0.69, 6.7, 7.7, 8.5], "RPBE": [-0.28, 0.68, 6.7, 7.8, 8.6], "bonds_at_the_saddle": "C–H 1.63 Å", "log10_prefactor": 13.8}, {"step": "cyclo[CCHCHCHCH]* → CHCHCHCHC*", "times": "2", "rev-vdW-DF2": [-0.5, 1.06, 3.4, 5.1, 6.3], "r²SCAN+rVV10": [-0.57, 1.11, 2.9, 4.7, 6.0], "optB88-vdW": [-0.32, 1.24, 1.4, 3.5, 4.9], "RPBE": [0.07, 1.59, -2.3, 0.4, 2.3], "bonds_at_the_saddle": "C–C 1.92 Å", "log10_prefactor": 14.4}, {"step": "CHCHCHCHC* → CHCHC* + C2H2*", "times": "2", "rev-vdW-DF2": [-0.55, 0.79, 5.2, 6.6, 7.6], "r²SCAN+rVV10": [-0.65, 0.81, 5.0, 6.4, 7.4], "optB88-vdW": [-0.61, 0.78, 5.3, 6.7, 7.6], "RPBE": [-0.88, 0.73, 5.9, 7.2, 8.1], "bonds_at_the_saddle": "C–C 1.94 Å", "log10_prefactor": 13.6}, {"step": "CHCHC* → CHC* + CH*", "times": "2", "rev-vdW-DF2": [-0.34, 0.89, 4.5, 6.1, 7.2], "r²SCAN+rVV10": [-0.42, 0.95, 3.9, 5.5, 6.7], "optB88-vdW": [-0.24, 1.05, 2.9, 4.7, 6.0], "RPBE": [-0.14, 1.14, 2.0, 3.9, 5.4], "bonds_at_the_saddle": "C–C 1.87 Å", "log10_prefactor": 13.9}, {"step": "C2H2* → CHC* + H*", "times": "2", "rev-vdW-DF2": [-0.31, 0.71, 7.3, 8.4, 9.2], "r²SCAN+rVV10": [-0.37, 0.75, 6.9, 8.1, 8.9], "optB88-vdW": [-0.28, 0.79, 6.4, 7.7, 8.6], "RPBE": [-0.19, 0.89, 5.4, 6.8, 7.9], "bonds_at_the_saddle": "C–H 1.55 Å", "log10_prefactor": 14.6}, {"step": "CHC* → C2* + H*", "times": "4", "rev-vdW-DF2": [-0.21, 0.73, 6.6, 7.7, 8.6], "r²SCAN+rVV10": [-0.31, 0.73, 6.5, 7.7, 8.5], "optB88-vdW": [-0.24, 0.76, 6.2, 7.4, 8.3], "RPBE": [-0.24, 0.77, 6.1, 7.3, 8.2], "bonds_at_the_saddle": "C–H 1.43 Å", "log10_prefactor": 14.1}, {"step": "CH* → C* + H*", "times": "2", "rev-vdW-DF2": [-0.18, 0.76, 6.0, 7.2, 8.1], "r²SCAN+rVV10": [-0.26, 0.78, 5.8, 7.1, 8.0], "optB88-vdW": [-0.19, 0.8, 5.6, 6.9, 7.9], "RPBE": [-0.2, 0.76, 6.0, 7.2, 8.1], "bonds_at_the_saddle": "C–H 1.55 Å", "log10_prefactor": 13.9}, {"step": "2 C* → C2*", "rev-vdW-DF2": [-0.3, 1.32, -0.6, 1.9, 3.6], "r²SCAN+rVV10": [-0.34, 1.4, -1.5, 1.1, 3.0], "optB88-vdW": [-0.32, 1.34, -0.8, 1.7, 3.5], "RPBE": [-0.36, 1.28, -0.1, 2.2, 3.9], "bonds_at_the_saddle": "C–C 1.97 Å", "log10_prefactor": 13.5}, {"step": "2 H* → H2*", "times": "6", "rev-vdW-DF2": [1.09, 1.13, 1.6, 3.8, 5.3], "r²SCAN+rVV10": [1.22, 1.23, 0.1, 2.6, 4.3], "optB88-vdW": [1.1, 1.15, 1.4, 3.6, 5.1], "RPBE": [1.1, 1.13, 1.5, 3.7, 5.2], "bonds_at_the_saddle": "H–H 1.11 Å", "log10_prefactor": 13.7}, {"step": "H2* → H2(g)", "times": "6", "rev-vdW-DF2": [0.44, 0.44, 10.3, 11.0, 11.5], "r²SCAN+rVV10": [0.57, 0.57, 8.9, 9.9, 10.5], "optB88-vdW": [0.41, 0.41, 10.6, 11.3, 11.8], "RPBE": [0.27, 0.27, 12.1, 12.5, 12.8], "log10_prefactor": 14.9}, {"step": "Mo* → Mo(s)", "reaction_energy_eV": {"rev-vdW-DF2": -0.52, "r²SCAN+rVV10": -0.58, "optB88-vdW": -0.5, "RPBE": -0.5}}]}, {"dose": "O3", "sum": "20/3 O3(g) + 5 C2* → 10 CO2(g)", "steps": [{"step": "O3(g) → 3 O*", "times": "20/3", "note": "No minimum was found for O3*, whose pieces stand for it.", "rev-vdW-DF2": [-14.05, 0.0, 5.1, 5.0, 5.0], "r²SCAN+rVV10": [-15.09, 0.0, 5.1, 5.0, 5.0], "optB88-vdW": [-14.18, 0.0, 5.1, 5.0, 5.0], "RPBE": [-12.84, 0.0, 5.1, 5.0, 5.0]}, {"step": "C2* + O* → CCO*", "times": "5", "rev-vdW-DF2": [1.62, 1.89, -7.2, -3.7, -1.3], "r²SCAN+rVV10": [1.78, 2.08, -9.2, -5.4, -2.7], "optB88-vdW": [1.64, 1.9, -7.4, -3.8, -1.4], "RPBE": [1.56, 1.85, -6.9, -3.4, -1.0], "bonds_at_the_saddle": "C–O 1.71 Å", "log10_prefactor": 12.9}, {"step": "CCO* → CO* + C*", "times": "5", "rev-vdW-DF2": [0.04, 0.85, 4.3, 5.8, 6.9], "r²SCAN+rVV10": [0.06, 0.98, 2.9, 4.7, 6.0], "optB88-vdW": [0.04, 0.85, 4.3, 5.8, 6.9], "RPBE": [0.0, 0.85, 4.3, 5.9, 6.9], "bonds_at_the_saddle": "C–C 1.98 Å", "log10_prefactor": 13.3}, {"step": "C* + O* → CO*", "times": "5", "rev-vdW-DF2": [1.35, 1.9, -6.9, -3.4, -0.9], "r²SCAN+rVV10": [1.5, 2.06, -8.6, -4.8, -2.1], "optB88-vdW": [1.36, 1.9, -6.9, -3.4, -0.9], "RPBE": [1.21, 1.83, -6.2, -2.8, -0.4], "bonds_at_the_saddle": "C–O 1.81 Å", "log10_prefactor": 13.3}, {"step": "CO* + O* → CO2*", "times": "10", "rev-vdW-DF2": [1.21, 1.62, -5.1, -2.0, 0.1], "r²SCAN+rVV10": [1.28, 1.73, -6.2, -3.0, -0.7], "optB88-vdW": [1.2, 1.6, -4.9, -1.9, 0.2], "RPBE": [1.24, 1.69, -5.8, -2.6, -0.4], "bonds_at_the_saddle": "C–O 1.65 Å", "log10_prefactor": 12.2}, {"step": "CO2* → CO2(g)", "times": "10", "rev-vdW-DF2": [2.07, 2.07, -5.6, -1.8, 0.9], "r²SCAN+rVV10": [2.34, 2.34, -8.4, -4.1, -1.1], "optB88-vdW": [2.05, 2.05, -5.3, -1.5, 1.1], "RPBE": [1.08, 1.08, 5.0, 7.0, 8.3], "log10_prefactor": 16.5}]}]}, "competing_reactions": {"fastest_steps_of_each_reactant_and_ligand": {"MoH2Cp2*": [{"step": "MoH2Cp2* → MoHCp2* + H*", "rev-vdW-DF2": [-1.11, 0.08, 12.9, 12.9, 12.9], "r²SCAN+rVV10": [-1.23, 0.06, 13.0, 13.0, 13.0], "optB88-vdW": [-1.01, 0.16, 11.9, 12.1, 12.2], "RPBE": [-0.83, 0.1, 12.6, 12.6, 12.7], "bonds_at_the_saddle": "Mo–H 2.17 Å", "log10_prefactor": 13.5}, {"step": "MoH2Cp2* → MoH2(Cp)* + (Cp)*", "values": "as above"}, {"step": "MoH2Cp2* → MoH2(cyclo[CCHCHCHCH])(Cp)* + H*", "rev-vdW-DF2": [-1.48, 0.39, 9.5, 9.9, 10.2], "r²SCAN+rVV10": [-1.65, 0.44, 9.0, 9.5, 9.8], "optB88-vdW": [-1.28, 0.57, 7.5, 8.3, 8.8], "RPBE": [-0.88, 0.81, 5.0, 6.2, 7.0], "bonds_at_the_saddle": "C–H 1.58 Å", "log10_prefactor": 13.3}, {"step": "MoH2Cp2* → MoH2Cp2(g)", "rev-vdW-DF2": [4.55, 4.55, -32.3, -23.6, -17.6], "r²SCAN+rVV10": [5.07, 5.07, -37.7, -28.1, -21.4], "optB88-vdW": [4.32, 4.32, -29.7, -21.5, -15.8], "RPBE": [2.2, 2.2, -7.2, -2.9, 0.0], "log10_prefactor": 16.4}], "(Cp)*": [{"step": "(Cp)* → cyclo[CCHCHCHCH]* + H*", "values": "as above"}, {"step": "(Cp)* + O* → cyclo[CCHCHCHCH]* + OH*", "rev-vdW-DF2": [0.5, 1.18, 1.3, 3.3, 4.7], "r²SCAN+rVV10": [0.5, 1.25, 0.5, 2.7, 4.2], "optB88-vdW": [0.49, 1.21, 0.9, 3.0, 4.5], "RPBE": [0.38, 1.09, 2.3, 4.1, 5.4], "bonds_at_the_saddle": "C–H 1.55 Å, H–O 1.20 Å", "log10_prefactor": 13.7}]}, "the_precursor_alone": {"about": "One dose and purge of the precursor on the clean face at 400 °C, in rev-vdW-DF2's simulation.", "gases_given_off_less_taken_up_per_nm2": {"H2(g)": 7.7, "MoH2Cp2(g)": -1.3}, "left_on_each_nm2": {"C2*": 5.4, "C*": 2.0}, "one_of_its_routes": "MoH2Cp2(g) → Mo(s) + 6 H2(g) + 4 C2* + 2 C*", "steps": [{"step": "MoH2Cp2(g) → MoH2Cp2*", "values": "as above"}, {"step": "MoH2Cp2* → MoHCp2* + H*", "values": "as above"}, {"step": "MoHCp2* → MoCp2* + H*", "rev-vdW-DF2": [-0.3, 0.05, 12.5, 12.5, 12.6], "r²SCAN+rVV10": [-0.4, 0.05, 12.5, 12.5, 12.6], "optB88-vdW": [-0.3, 0.04, 12.6, 12.6, 12.6], "RPBE": [-0.33, 0.03, 12.6, 12.6, 12.7], "bonds_at_the_saddle": "Mo–H 2.43 Å", "log10_prefactor": 12.9}, {"step": "MoCp2* → Mo(Cp)* + (Cp)*", "rev-vdW-DF2": [-0.48, 0.27, 10.6, 11.0, 11.3], "r²SCAN+rVV10": [-0.46, 0.29, 10.4, 10.8, 11.2], "optB88-vdW": [-0.51, 0.29, 10.3, 10.8, 11.1], "RPBE": [-0.66, 0.31, 10.2, 10.7, 11.0], "bonds_at_the_saddle": "Mo–C 3.16 Å", "log10_prefactor": 13.4}, {"step": "Mo(Cp)* → Mo(cyclo[CCHCHCHCH])* + H*", "values": "as above"}, {"step": "Mo(cyclo[CCHCHCHCH])* → Mo* + cyclo[CCHCHCHCH]*", "values": "as above"}, {"step": "(Cp)* → cyclo[CCHCHCHCH]* + H*", "values": "as above"}, {"step": "cyclo[CCHCHCHCH]* → CHCHCHCHC*", "times": "2", "values": "as above"}, {"step": "CHCHCHCHC* → CHCHC* + C2H2*", "times": "2", "values": "as above"}, {"step": "CHCHC* → CHC* + CH*", "times": "2", "values": "as above"}, {"step": "C2H2* → CHC* + H*", "times": "2", "values": "as above"}, {"step": "CHC* → C2* + H*", "times": "4", "values": "as above"}, {"step": "CH* → C* + H*", "times": "2", "values": "as above"}, {"step": "2 H* → H2*", "times": "6", "values": "as above"}, {"step": "H2* → H2(g)", "times": "6", "values": "as above"}, {"step": "Mo* → Mo(s)", "values": "as above"}]}, "by_thermodynamics": {"about": "Each reactant's most favourable overall reaction by itself or with the film, whatever its rate, among the calculated solids and this network's gases, by rev-vdW-DF2's free energy at 300 °C.", "MoH2Cp2": {"reaction": "19 Mo(s) + MoH2Cp2(g) → 10 Mo2C(s) + 6 H2(g)", "electronic energy, and free energy at 200, 300 and 400 °C with each gas at 1 bar, in eV": {"rev-vdW-DF2": [-7.08, -11.15, -11.71, -12.3], "r²SCAN+rVV10": [-6.01, -10.07, -10.64, -11.23], "optB88-vdW": [-6.64, -10.7, -11.27, -11.86], "RPBE": [-4.25, -8.32, -8.88, -9.47]}, "agreement": "The functionals agree on the sign at 300 °C, where they differ by up to 2.83 eV, or 27% of its mean size."}, "O3": {"reaction": "3/2 Mo(s) + O3(g) → 3/2 MoO2(s)", "electronic energy, and free energy at 200, 300 and 400 °C with each gas at 1 bar, in eV": {"rev-vdW-DF2": [-10.72, -9.65, -9.43, -9.23], "r²SCAN+rVV10": [-11.53, -10.45, -10.24, -10.03], "optB88-vdW": [-11.21, -10.13, -9.92, -9.71], "RPBE": [-9.26, -8.18, -7.97, -7.76]}, "agreement": "The functionals agree on the sign at 300 °C, where they differ by up to 2.27 eV, or 24% of its mean size."}}, "decomposition_in_the_gas": {"method": "Single points in Gaussian bases in our DFT code, on PBE0-D3(BJ) structures, for the single steps that a search with the learned potential OrbMol-v2 found likeliest. Saddles have transition-state theory's rates, and bonds that break without one a ceiling, from rejoining at every collision. The rates are for 10 Pa of the vapour in 100 Pa of N2, and are forward ones alone, so less is lost where the products rejoin. Surfaces, chains and routes of several steps aren't counted, and can be far faster. Against 5 measured rates of silanes' and aluminium alkyls' eliminations at high pressure, the rates were off by a mean factor of 18.1 in ωB97M-V, 19.8 in PBE0-D3(BJ) and 86.0 in r²SCAN-D4. As free-energy barriers, in ωB97M-V, 8 differences between them of over 0.2 eV (0.68 on average) were 29% off, and 100% had the right sign. So ωB97M-V missed our pass mark (tenfold, with differences under 50% off and 85% right in sign). No transition metal's rate was checked, nor the slowing at low pressure. These rates aren't in the simulation.", "MoH2Cp2": {"fastest_at_400_°C": "MoH2Cp2 → MoCp2 + H2", "doubts": ["Some of these results are doubtful; see the notes after them."], "log10 of a ceiling on the calculated channels' forward rate per second at 200, 300 and 400 °C": {"ωB97M-V": [-1.3, 1.6, 3.7], "PBE0-D3(BJ)": [-1.9, 1.2, 3.3], "r²SCAN-D4": [-2.4, 0.8, 3.0], "ωB97M(2)": [-4.0, -0.6, 1.8]}, "notes_on_the_results": {"doubts": ["The fastest channel, MoH2Cp2 → MoCp2 + H2, needs a change of spin, so its real rate may be lower by many powers of ten.", "CCSD(T)'s barrier of MoH2Cp2 → MoCp2 + H2 isn't given, as its restricted orbitals can't hold opposed spins."]}}, "O3": {"fastest_at_400_°C": "O3 → O2 + O", "log10 of a ceiling on the calculated channels' forward rate per second at 200, 300 and 400 °C": {"ωB97M-V": [0.5, 1.8, 2.7], "PBE0-D3(BJ)": [0.5, 1.8, 2.7], "r²SCAN-D4": [-1.4, 0.2, 1.4], "ωB97M(2)": [0.3, 1.6, 2.5], "CCSD(T)": [-1.6, 0.1, 1.3]}}}}, "simulated_growth": {"about": "Simulated every 25 °C. Growth is the metal's atoms a nm² in the last cycle, and counts from 0.15. It's unlimited, as in chemical vapour deposition, if it's over 30 or if a dose of the precursor by itself still deposits over a quarter as much after 200 to 1,900 s of it, on the shared steps, which lack any traps or routes that this cycle's add. That deposit may then still be changing, by tenfold or more. What one reactant deposits otherwise is named at about that share, and etching is a net loss of the metal. Such rates assume an endless supply of gas. Self-limited growth needn't be saturated, since the cycle may clear the residues that stop a reactant by itself. A window is where growth is self-limited, the metal's share of the deposit is within 9 at.% of the film's, the precursor doesn't go on depositing with its residues, and no foreign solid is named. One is named only if it's favoured at the end of every dose (in unlimited growth, of the precursor's), among the elements and the incomplete set of compounds, nearly all binary, that were calculated. The face also has to hold over one atom a nm² of each of its foreign elements, even if only in whole ligands, so a solid may be favoured within a window too. Of several, the one that gains most for each of its atoms is named, though another may be more stable. All four functionals put every checked deposition from a halide, a carbonyl or RuO4 too far uphill, by about half of its enthalpy's mean size, so a lack of growth, or etching, may be false even where they agree.", "doubt": "With O2 or O3 alone, all 12 checked published processes of Co, Cu, Ni and W gave oxides, which can't grow in these cycles, so the growth of metallic Mo is probably false. In the model all sites are alike, and each fragment and top has the best place that was found, so on this face every site can act as the step's edge, and the terraces have no paths of their own. As the precursor lands, a ligand already lets go of much of its hold on the metal, so its binding includes that, and its first barriers aren't those of the whole molecule. Whether a search finds such a form is partly chance, and can make similar precursors' binding differ by over 2 eV. The precursor's carbon has no sink in the model's main runs, so any that stays shuts the face, and limits the growth by assumption. A lack of deposition by the precursor alone, or a window's upper end, is therefore no sign that it's stable. In the other limit, if its carbon can also become graphite with no barrier, which may be too easy, the precursor alone first goes on depositing at 150 °C in rev-vdW-DF2. Only bare C atoms and chains become graphite, so any other fragments can jam the face, and delay that by over 100 K. MoO3 leaves as fast as its vapour pressure in the model allows at 300 to 375 °C in RPBE. That rate is an upper bound, and the pressure can be several powers of ten off, so any etching, onset or end of growth there is unsure. At 100 °C in rev-vdW-DF2 the cycles don't settle, but swing, and their mean is given. Such swings need the model's uniform layer, and may not be real. Up to 400 °C the film is etched as MoO3 in only some functionals (350 to 400 °C in RPBE), so that may be their error. At 350 °C that gas's vapour pressure is about 1e-16 Pa in rev-vdW-DF2, 1e-20 Pa in r²SCAN+rVV10, 1e-17 Pa in optB88-vdW and 1e-5 Pa in RPBE. Near or below the simulated amounts of O*, DFT's layers rebuild the face or react, so their saturation is unsure, and a real face may go on reacting. Whether rev-vdW-DF2 has a window rests on which adsorbates are assumed to crowd each other.", "rev-vdW-DF2": {"outcomes": {"50 to 75 °C": "no growth of Mo, with solid MoO2 favoured", "100 to 275 °C": "self-limited growth, with solid MoO2 favoured", "300 to 650 °C": "self-limited growth"}, "°C": [100, 150, 200, 250, 300, 350, 400], "Mo in a cycle": [0.48, 1.6, 1.9, 2.0, 2.1, 2.1, 2.0], "Mo from the precursor alone, with no sink for its carbon": [0, 0, 0, 0, 0, 0, 0], "Mo from the precursor alone, if its residues can form solids, and its carbon graphite, with no barrier": [0, 3.0, 3.3, 12, 180, 140000, 130000], "where_the_layer_swings_from_cycle_to_cycle_so_that_the_last_ones'_mean_is_given": "100 °C", "C left in broken ligands by its first dose": [15, 16, 16, 16, 15, 13, 13], "at_75_°C_where_the_cycles_give_no_growth": {"left_on_each_nm2": {"O*": 22, "H*": 9.0, "CHCHC*": 2.2, "CCO*": 1.1}}}, "r²SCAN+rVV10": {"outcomes": {"50 to 125 °C": "no growth of Mo, with solid MoO2 favoured", "150 to 325 °C": "self-limited growth, with solid MoO2 favoured", "350 to 650 °C": "self-limited growth"}, "°C": [100, 150, 200, 250, 300, 350, 400], "Mo in a cycle": [0, 1.3, 1.6, 1.9, 1.9, 2.1, 2.2], "Mo from the precursor alone, with no sink for its carbon": [0, 0, 0, 0, 0, 0, 0], "Mo from the precursor alone, if its residues can form solids, and its carbon graphite, with no barrier": [0, 0, 3.0, 3.3, 10, 110, 1100], "C left in broken ligands by its first dose": [15, 16, 16, 16, 15, 14, 13], "at_125_°C_where_the_cycles_give_no_growth": {"left_on_each_nm2": {"O*": 22, "H*": 9.4, "CHCHC*": 3.1, "CCO*": 2.6}, "most_limiting_step": "CCO* → CO* + C*, in the dose and purge of O3. Its barrier on the bare face is 0.98 eV. Made ten times faster both ways, it raises the growth a few cycles later from -2.4e-06 to 0.7, the most of 34 tried that pile up no residue. Over the last 20 of 200 more cycles the mean growth is 0.7 with that haste, and -1.9e-06 without."}}, "optB88-vdW": {"outcomes": {"50 to 125 °C": "no growth of Mo, with solid MoO2 favoured", "150 to 275 °C": "self-limited growth, with solid MoO2 favoured", "300 to 650 °C": "self-limited growth"}, "°C": [100, 150, 200, 250, 300, 350, 400], "Mo in a cycle": [0, 0.28, 2.0, 2.1, 2.1, 2.0, 2.0], "Mo from the precursor alone, with no sink for its carbon": [0.021, 0, 0, 0, 0, 0, 0], "Mo from the precursor alone, if its residues can form solids, and its carbon graphite, with no barrier": [0.0068, 0, 3.0, 3.6, 17, 210, 2000], "C left in broken ligands by its first dose": [10, 16, 16, 16, 16, 16, 15], "at_125_°C_where_the_cycles_give_no_growth": {"left_on_each_nm2": {"O*": 22, "MoO(Cp)*": 2.2, "H*": 1.6, "CHCHC*": 0.073}}}, "RPBE": {"outcomes": {"50 to 225 °C": "no growth of Mo, with solid Mo4O11 favoured", "250 °C": "self-limited growth, with solid Mo4O11 favoured", "275 to 325 °C": "self-limited growth", "350 to 650 °C": "etching"}, "°C": [100, 150, 200, 250, 300, 350, 400], "Mo in a cycle": [0, 0, 0, 1.4, 1.3, -0.82, -1.3], "Mo from the precursor alone, with no sink for its carbon": [0, 0, 0, 0, 0, 0, 0], "Mo from the precursor alone, if its residues can form solids, and its carbon graphite, with no barrier": [0, 0, 0.043, 1.0, 6.6, 67, 500], "C left in broken ligands by its first dose": [12, 12, 13, 12, 12, 12, 12], "at_225_°C_where_the_cycles_give_no_growth": {"left_on_each_nm2": {"MoO3*": 3.7, "O*": 2.3, "MoO(Cp)*": 2.2}, "most_limiting_step": "None was confirmed. Making Mo(cyclo[CCHCHCHCH])(Cp)* → Mo(Cp)* + cyclo[CCHCHCHCH]* ten times faster both ways raises the growth a few cycles later from 4.2e-07 to 6.5e-07, the most of 1 tried that pile up no residue, but that gain fades. Over the last 20 of 200 more cycles the mean growth is 9.2e-08 with that haste, and 9.3e-08 without. No other step was followed so long."}}, "rev-vdW-DF2, if every adsorbate crowds every other": {"50 to 100 °C": "no growth of Mo, with solid MoO2 favoured", "125 to 250 °C": "no growth of Mo, with solid C favoured", "275 to 375 °C": "no growth of Mo, with solid MoO2 favoured", "400 °C": "self-limited growth, with solid C favoured", "425 to 650 °C": "no growth of Mo, with solid MoO2 favoured"}}, "one_simulated_cycle": {"about": "Cycle 5 of rev-vdW-DF2's simulation at 350 °C, on each nm². Only the largest amounts are given.", "doses": [{"dose": "MoH2Cp2", "gases_given_off_less_taken_up": {"H2(g)": 12, "CO(g)": 7.6, "MoH2Cp2(g)": -2.1, "CO2(g)": 0.45, "CpH(g)": 0.19}, "left_after_its_purge": {"O*": 12, "C2*": 4.7, "C*": 2.6, "MoO2*": 0.29}}, {"dose": "O3", "gases_given_off_less_taken_up": {"O2(g)": 23000000, "O3(g)": -15000000, "CO2(g)": 12, "CO(g)": 0.3}, "left_after_its_purge": {"O*": 20, "MoO3*": 0.29}}]}, "simulated_window_up_to_400_°C": {"rev-vdW-DF2": "300 to 400 °C", "r²SCAN+rVV10": "350 to 400 °C", "optB88-vdW": "300 to 400 °C", "RPBE": "275 to 325 °C", "agreement": "All have one, but no temperature is in all of them.", "rev-vdW-DF2, if every adsorbate crowds every other": "none", "rev-vdW-DF2, if the steps whose tops weren't found have no barrier": "300 to 400 °C", "what the precursor's own deposition leaves of each window if its carbon can also become graphite with no barrier": {"rev-vdW-DF2": "none", "r²SCAN+rVV10": "none", "optB88-vdW": "none", "RPBE": "none"}, "caveat": "Within rev-vdW-DF2's window, a long dose of the precursor by itself favours solid C. It might go on decomposing on that solid, which the model can't show, so a real window may end far lower.", "solids_within_a_cycle": "At 350 °C rev-vdW-DF2 favours solid C after MoH2Cp2, by 0.66 eV an atom; and MoO2 after O3, by 1.69 eV an atom. The model keeps such atoms on top, for another dose to remove, so a real film may be less pure, or that solid.", "self-limited growth, without the window's other conditions": {"rev-vdW-DF2": "100 to 400 °C", "r²SCAN+rVV10": "150 to 400 °C", "optB88-vdW": "150 to 400 °C", "RPBE": "250 to 325 °C"}}}